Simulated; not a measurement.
{"formula": "YCu2", "space_group": "Imma", "property": "the elastic constants, and the bulk, shear and Young's moduli", "method": {"name": "small strains, starting from the crystal as relaxed in PBEsol", "program": "our DFT code", "run_in": "PBEsol", "as_run": ["Our DFT code strained the relaxed crystal, in PBEsol."], "in_general": "The cell is strained slightly along each independent direction, its atoms are relaxed, and the elastic constants are read from the stresses, in the ground state's own method and magnetic order. The moduli are Hill's means for a dense polycrystal at 0 K. They say how a perfect crystal gives at first, and nothing of when it yields or breaks. Our DFT code, VASP or ABINIT gives the forces and stresses, and our own scripts fit the constants to them. Outside our DFT code they also relax the atoms, and they correct VASP's stress for its cutoff."}, "notes": ["Our DFT code strained the relaxed crystal, in PBEsol."], "structure": {"cell": {"a": 4.223, "b": 6.737, "c": 7.227}, "sites": [["Y", "4e", 0, 0.25, 0.045], ["Cu", "8h", 0, 0.0535, 0.6645]], "relaxed_in": "PBEsol", "starting_structure": "a measured one from the Crystallography Open Database"}, "values": {"bulk_modulus_in_GPa": 94, "shear_modulus_in_GPa": 23, "Young's_modulus_in_GPa": 64}, "notes_on_the_results": {"notes": ["Elastic constants in GPa (atoms relaxed under strains of about 2%, x along a and y in the plane of a and b): C₁₁ = 145, C₁₂ = 66.7, C₁₃ = 97.9, C₂₂ = 120, C₂₃ = 63.6, C₃₃ = 135, C₄₄ = 15.5, C₅₅ = 32.1, C₆₆ = 16.6.", "A polycrystal, by Hill's mean: bulk modulus 93.6 GPa, shear modulus 22.9 GPa, Young's modulus 63.5 GPa, Poisson's ratio 0.39."]}, "run_times": {"this_calculation": ["Our DFT code, PBEsol relaxation in a fixed cell for the elastic constants, 6 runs (6 atoms, 16×16×16 k-mesh): from 52 s (4 steps) to 2.2 min (5 steps) on 16 vCPUs, summing to 8.0 min."]}}